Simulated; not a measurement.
{"formula": "Na2Pd3S4", "space_group": "Fddd", "property": "refractive index and optical absorption", "method": {"name": "r²SCAN by independent particles, moved to HSE06's gap, without excitons, local fields, phonons or spin–orbit coupling", "program": "dft", "known_error": "In our tests on 54 crystals with direct gaps over 1.2 eV, it missed the refractive index measured below the gap by 3% on average, while Abbe numbers were about a quarter too high, and absorption near the edge was often only half the measured."}, "notes": ["The onsets share the error of HSE06's gap. In our tests on nine compounds of Pd, Pt or Ir without moments, none an oxide, fluoride or chloride, HSE06 missed the measured gap by 0.3 eV on average, either way."], "caution": "Some of these results are doubtful; see the notes after them.", "values": {"refractive_index_at_long_wavelengths": 2.81, "electronic_permittivity": 7.91, "refractive_index_at_589_nm": 3.67, "refractive_index_at_589_nm_by_polarisation": {"along a": 3.38, "along b": 3.22, "along c": 4.31}, "birefringence_at_long_wavelengths": 0.123, "birefringence_at_589_nm": 1.095, "abbe_number": null, "onset_of_direct_absorption_at_1_per_μm_eV": 2.02, "onset_above_band_gap_eV": 0.39, "onset_of_direct_absorption_at_10_per_μm_eV": 2.2, "direct_absorption_at_589_nm_per_μm": 4.6, "efficiency_of_an_ideal_solar_cell_0.5_μm_thick_by_direct_absorption_percent": 19.3}, "structure": {"origin_choice": 2, "cell": {"a": 6.536, "b": 9.847, "c": 23.125}, "sites": [["Na", "16g", 0.125, 0.125, 0.5464], ["Pd", "8a", 0.125, 0.125, 0.125], ["Pd", "16g", 0.125, 0.125, 0.3732], ["S", "32h", 0.1154, 0.3064, 0.0581]], "relaxed_in": "r²SCAN", "starting_structure": "a calculated one from the Open Quantum Materials Database"}, "ground_state": {"method": "r²SCAN", "program": "dft", "energy_above_hull_meV_per_atom": 69, "magnetic_order": "none"}, "notes_on_the_results": {"notes": ["Every transition is moved up by 0.84 eV, which makes the least direct gap 1.64 eV, as in HSE06. That is also its band gap, to within 0.02 eV.", "The transition across r²SCAN's least direct gap, at Γ, is forbidden or nearly so: its Kane energy 2|p|²/m is under 0.01 eV. The first transition at that point whose mean Kane energy is 1 eV or more lies 2.03 eV higher.", "Direct absorption that is under 1 per μm, but can still matter in a thick piece, begins at the least direct gap of 1.64 eV.", "Some polarisation reaches 1 per μm at 1.88 eV, and at 2.07 eV all of them do, a spread of 0.19 eV. By axis, it is first reached at 2.07 eV along a, 1.88 eV along b and 2.03 eV along c.", "Up to 9 eV, the mean ε₂, smoothed by 0.1 eV, has peaks of 11 at 3.3 eV and 11 at 3.7 eV.", "Light of 589 nm lies above the direct gap, so the index there is the real part of a complex one, which we haven't tested and which can change fast with the wavelength. The mean index rises by 0.2474 from 656 to 486 nm, for an Abbe number of 10.8, which doesn't count, since the crystal absorbs at or near those wavelengths.", "Sunlight (AM1.5G) offers 24.6 mA/cm² above the band gap of 1.63 eV, of which a film 500 nm thick on a mirror, with no reflection at its front, absorbs 15.9. With only the radiative loss of a perfect absorber with that gap, a film's efficiency would be 19.3%. That is as uncertain as the absorption near the edge.", "The shift exceeds the gap that it corrects, so the strength of the absorption near the edge is uncertain.", "The remaining notes are on the crystal's structure and ground state.", "The crystal lies 69 meV per atom above another structure of this formula, one from our own calculations in space group Immm.", "At its size, the gap in r²SCAN is typically 20 to 40% too narrow, by our tests, and can be under half the real one."]}, "run_times": {"this_property": ["HSE06 single point with band energies (18 atoms, 48 k-points, bands at 3 k-points): 43 s on 16 vCPUs (Intel Xeon).", "r²SCAN single point with independent-particle optics (18 atoms, 96 k-points, 48-point k-mesh for the optics, 197 bands, k·p interpolation between the k-points): 3.0 min on 4 vCPUs (Intel Xeon).", "r²SCAN single point with independent-particle optics (18 atoms, 96 k-points, 1 k-point for the optics, 56 empty bands): 32 s on 4 vCPUs (Intel Xeon).", "Together these used 25 vCPU-minutes."]}}